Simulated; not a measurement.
{"material": "amorphous SiO₂/largely crystalline HfO₂ with an oxide layer of 50% B and 50% Zr", "family": "dipole layers between amorphous silica and largely crystalline hafnia", "design": {"dopant": "B", "codopant": "Zr", "share": 50}, "added_cations_1e14_per_cm2": {"B": 3.63, "Zr": 3.63}, "method": "Learned potentials made this structure. NEP89 quenched the two films, and PET-MAD relaxed them, and then, with every mass set to 25 u, melted the middle of the stack at 5000 K, held it at 3200 K for 4.5 ps, cooled it to 1400 K in 9 ps and then to 100 K, and relaxed it. r²SCAN at 500 eV (PAW, Γ point, dipole correction) then relaxed it for up to 12 steps, towards 0.12 eV/Å. Atoms tagged 0 stayed where the potentials put them, and those tagged 2 moved as one body. The undoped stacks' and crystalline oxides' values were calculated beforehand in the DFT code, with the same PAW files. A threshold shift is the vacuum step of a blank, which is the same stack with a layer of HfO₂, less this stack's.", "check_against_measurements": "This method missed its check: for six elements, differences between mean shifts were 0.32 V off, where 0.25 was allowed and predicting no change gives 0.44. That supports a large change's direction, and not its size. The other quantities are unchecked. No measured shift was compared for B. No measured shift was compared for Zr.", "limits": "There is no silicon channel, gate metal or fixed charge, and the layer was put at the interface by hand. The potentials have no explicit long-range electrostatics. PET-MAD's energies favour large dipoles more than r²SCAN's do, so it probably exaggerates differences between layers. The slab's free faces can set its gap. The melt's height is fixed by an assumed volume for each oxide, which the added thickness mostly repeats.", "note": "This is one small glass. Its step scatters from glass to glass by 0.6 to 1.2 V, depending on the layer, so only the mean of many is a prediction. A state's shares are as the DFT code divides it among the atoms, and another division would give other shares.", "zero_of_the_shifts": "The blank only adds HfO₂ to HfO₂, which should shift nothing, yet its vacuum step lies 0.26 ± 0.05 V from that of the stack with no layer, for an unknown cause. So the zero of these shifts is unsure by about that much, and those from the blank were mostly more negative than the measured ones. This layer's mean shift is negative from the blank and positive from the stack with no layer, so the calculation doesn't show which way it moves a threshold.", "threshold_shift_of_all_cells_V": {"mean": -0.126, "standard_error": 0.064, "cells": 127, "mean_from_the_stack_with_no_layer": 0.138}, "r2SCAN": {"vacuum_step_hafnia_less_silica_eV": -1.73, "slab_gap_eV": 4.391, "highest_filled_state_shares": {"Si": 0.01, "O": 0.95, "Hf": 0.03, "Zr": 0.0, "B": 0.0}, "lowest_empty_state_shares": {"Si": 0.0, "O": 0.41, "Hf": 0.59, "Zr": 0.01, "B": 0.0}, "threshold_shift_V": 0.222, "largest_force_left_eV_per_angstrom": 0.081, "dopants": {"B": {"effective_coordination_number": 2.96, "oxygen_bond_angstrom": 1.372, "share_of_its_oxygens_on_Si": 0.45, "share_of_its_oxygens_on_Hf": 0.36}, "Zr": {"effective_coordination_number": 5.13, "oxygen_bond_angstrom": 2.057, "share_of_its_oxygens_on_Si": 0.44, "share_of_its_oxygens_on_Hf": 0.44}}, "Si_O_Si_bridges": 40, "oxygens_on_one_Si": 16, "O_O_bonds": 0}, "structure_from_the_learned_potentials": {"cell_angstrom": [10.5, 10.5, 29.0], "elements": "Si O O O O O O Si O Si O O Si O Si Si O O O O O O O Si O Si Si Si O Si O O Si O Si O O O Si Si O O O O O O Si Si O O O O O O Si Si O O O O O Si Si O O O O Si O Si O Si O Hf Hf O Hf Hf Hf O O Hf Hf O O Hf Hf O Hf O O O O O O O Hf O Hf Hf O O O Hf O O O O O O Hf O O Hf O O O Hf O O O Hf O O O Hf O Hf O O O O O O O Hf Hf O Hf Hf O O O O O Zr O Zr B Zr O B O O O B O B O O Zr O O O O O", "tags": "0001010101010001011001101010100111000001011010011110001100101100101111101222212122212212112121222111122122112211111112222221122111212121122121111111111111111111111111", "positions_angstrom": [[4.192, 7.309, 6.3], [10.113, 2.678, 6.976], [5.676, 0.878, 5.178], [4.265, 4.183, 11.634], [7.445, 2.252, 6.684], [5.348, 6.699, 14.552], [2.158, 2.069, 6.455], [7.165, 9.161, 10.075], [2.629, 6.923, 6.073], [4.454, 2.539, 15.154], [1.363, 6.406, 8.401], [2.068, 5.24, 10.629], [7.486, 5.762, 8.635], [6.693, 7.176, 8.522], [5.198, 10.013, 5.998], [9.172, 2.69, 10.132], [8.448, 8.192, 6.434], [7.947, 5.634, 10.126], [3.075, 8.163, 14.54], [10.499, 6.681, 6.033], [5.989, 3.708, 5.311], [2.788, 2.067, 11.271], [10.0, 9.13, 12.919], [3.377, 1.341, 7.251], [5.463, 9.962, 13.082], [1.363, 6.176, 6.773], [5.511, 0.289, 11.702], [5.959, 2.256, 6.061], [4.206, 10.49, 10.79], [1.162, 3.162, 7.137], [6.44, 9.789, 7.019], [3.377, 6.365, 12.687], [1.111, 4.789, 9.393], [9.932, 1.745, 11.188], [8.837, 1.728, 7.281], [5.156, 6.067, 5.941], [8.263, 9.516, 8.837], [6.666, 4.734, 7.681], [5.213, 7.354, 9.138], [2.233, 5.533, 16.668], [4.788, 8.552, 5.394], [5.378, 1.887, 12.004], [4.526, 6.339, 10.201], [4.737, 2.256, 7.161], [7.846, 3.303, 10.846], [1.644, 3.34, 8.692], [6.424, 5.077, 6.087], [7.906, 6.399, 11.542], [1.331, 0.811, 13.667], [3.632, 2.677, 13.766], [0.545, 0.064, 15.761], [8.926, 6.031, 7.951], [8.643, 1.626, 8.889], [3.774, 10.405, 6.667], [3.984, 2.694, 12.176], [9.197, 7.898, 13.618], [4.245, 7.67, 7.898], [7.83, 5.786, 5.586], [5.602, 8.787, 9.779], [1.404, 4.589, 6.45], [3.2, 5.669, 15.385], [3.775, 6.722, 14.228], [8.938, 6.659, 6.441], [8.978, 0.225, 6.669], [5.517, 3.789, 15.294], [2.813, 1.052, 8.748], [10.139, 4.09, 9.813], [2.854, 0.713, 10.325], [1.593, 10.289, 10.718], [3.539, 5.569, 11.275], [9.156, 6.652, 12.528], [8.029, 9.513, 7.227], [6.234, 4.513, 18.005], [9.562, 1.582, 23.395], [4.314, 9.416, 22.294], [0.816, 7.977, 23.818], [6.063, 1.58, 23.395], [0.867, 8.318, 18.562], [9.562, 6.832, 23.394], [4.306, 10.049, 20.034], [2.564, 8.299, 22.001], [7.812, 9.418, 22.297], [2.564, 6.828, 23.391], [4.266, 4.523, 20.185], [0.81, 5.536, 23.76], [0.813, 4.165, 22.292], [9.542, 5.643, 19.671], [7.808, 5.538, 23.767], [2.438, 0.576, 19.625], [2.499, 9.534, 18.203], [7.814, 2.731, 23.821], [2.846, 10.399, 15.255], [6.064, 3.051, 22.006], [4.087, 7.108, 19.819], [7.814, 7.98, 23.822], [4.313, 7.977, 23.82], [7.812, 4.168, 22.295], [3.19, 2.16, 18.684], [9.164, 0.341, 16.259], [6.246, 0.336, 19.667], [7.936, 9.583, 20.102], [2.563, 3.048, 22.0], [4.311, 2.728, 23.82], [7.965, 8.331, 18.198], [7.808, 0.289, 23.77], [9.551, 0.329, 21.81], [7.932, 4.616, 15.573], [8.493, 2.13, 16.811], [0.816, 2.727, 23.819], [2.559, 0.324, 21.809], [2.518, 5.578, 19.742], [4.682, 9.13, 16.049], [7.646, 6.828, 19.553], [7.628, 3.131, 18.498], [7.583, 7.939, 11.085], [0.803, 4.487, 20.148], [0.83, 9.598, 20.188], [0.814, 9.415, 22.293], [9.562, 8.303, 22.006], [6.058, 0.328, 21.81], [0.81, 0.286, 23.762], [4.313, 4.166, 22.293], [2.56, 5.574, 21.808], [0.7, 1.542, 19.373], [5.165, 6.691, 17.658], [6.064, 6.829, 23.394], [6.057, 5.577, 21.808], [5.833, 5.758, 19.571], [8.092, 1.646, 19.813], [2.812, 4.399, 17.807], [4.314, 0.286, 23.765], [5.605, 1.369, 15.162], [6.064, 8.302, 22.006], [6.059, 1.778, 18.411], [9.551, 5.578, 21.809], [9.376, 5.835, 16.302], [9.66, 0.465, 19.797], [9.563, 3.053, 22.006], [2.563, 1.579, 23.392], [4.276, 8.416, 18.264], [4.313, 5.535, 23.764], [2.287, 6.848, 17.707], [7.783, 4.359, 20.196], [9.176, 4.55, 18.052], [7.098, 5.167, 12.295], [6.462, 9.748, 14.788], [0.901, 6.958, 19.956], [7.331, 2.67, 15.0], [3.535, 9.231, 15.276], [6.118, 5.683, 16.139], [6.084, 9.16, 18.481], [3.166, 3.003, 17.653], [9.79, 7.106, 18.007], [0.763, 5.147, 16.263], [9.849, 7.264, 14.956], [1.563, 0.246, 14.878], [7.706, 8.443, 13.994], [7.534, 3.855, 12.073], [7.667, 9.586, 16.565], [3.395, 2.61, 16.365], [0.299, 0.239, 12.111], [9.708, 9.706, 18.112], [8.084, 0.702, 14.611], [7.72, 3.081, 13.17], [6.945, 0.021, 10.952], [7.618, 6.924, 16.711]]}, "structure_after_r2SCAN": {"cell_angstrom": [10.5, 10.5, 29.0], "elements": "Si O O O O O O Si O Si O O Si O Si Si O O O O O O O Si O Si Si Si O Si O O Si O Si O O O Si Si O O O O O O Si Si O O O O O O Si Si O O O O O Si Si O O O O Si O Si O Si O Hf Hf O Hf Hf Hf O O Hf Hf O O Hf Hf O Hf O O O O O O O Hf O Hf Hf O O O Hf O O O O O O Hf O O Hf O O O Hf O O O Hf O O O Hf O Hf O O O O O O O Hf Hf O Hf Hf O O O O O Zr O Zr B Zr O B O O O B O B O O Zr O O O O O", "tags": "0001010101010001011001101010100111000001011010011110001100101100101111101222212122212212112121222111122122112211111112222221122111212121122121111111111111111111111111", "positions_angstrom": [[4.192, 7.309, 6.3], [10.113, 2.678, 6.976], [5.676, 0.878, 5.178], [4.266, 4.232, 11.638], [7.445, 2.252, 6.684], [5.424, 6.807, 14.443], [2.158, 2.069, 6.455], [7.16, 9.175, 10.066], [2.629, 6.923, 6.073], [4.565, 2.626, 15.095], [1.363, 6.406, 8.401], [2.064, 5.25, 10.617], [7.486, 5.762, 8.635], [6.693, 7.176, 8.522], [5.198, 10.013, 5.998], [9.168, 2.732, 10.091], [8.448, 8.192, 6.434], [7.982, 5.682, 10.12], [3.151, 8.259, 14.482], [10.499, 6.681, 6.033], [5.989, 3.708, 5.311], [2.817, 2.099, 11.254], [10.041, 9.176, 12.817], [3.377, 1.341, 7.251], [5.512, 10.033, 13.05], [1.363, 6.176, 6.773], [5.546, 0.35, 11.666], [5.959, 2.256, 6.061], [4.237, 10.532, 10.776], [1.162, 3.162, 7.137], [6.44, 9.789, 7.019], [3.393, 6.456, 12.625], [1.112, 4.808, 9.372], [9.955, 1.834, 11.163], [8.837, 1.728, 7.281], [5.156, 6.067, 5.941], [8.263, 9.516, 8.837], [6.666, 4.734, 7.681], [5.213, 7.354, 9.138], [2.323, 5.634, 16.566], [4.788, 8.552, 5.394], [5.421, 1.952, 11.953], [4.537, 6.32, 10.171], [4.737, 2.256, 7.161], [7.821, 3.347, 10.768], [1.644, 3.34, 8.692], [6.424, 5.077, 6.087], [7.917, 6.44, 11.531], [1.343, 0.913, 13.61], [3.69, 2.717, 13.74], [0.672, 0.076, 15.707], [8.926, 6.031, 7.951], [8.643, 1.626, 8.889], [3.774, 10.405, 6.667], [4.015, 2.735, 12.148], [9.257, 7.959, 13.548], [4.245, 7.67, 7.898], [7.83, 5.786, 5.586], [5.597, 8.786, 9.786], [1.404, 4.589, 6.45], [3.298, 5.755, 15.292], [3.846, 6.822, 14.142], [8.938, 6.659, 6.441], [8.978, 0.225, 6.669], [5.622, 3.886, 15.192], [2.813, 1.052, 8.748], [10.127, 4.129, 9.767], [2.876, 0.74, 10.322], [1.622, 10.309, 10.71], [3.532, 5.6, 11.249], [9.181, 6.679, 12.505], [8.029, 9.513, 7.227], [6.36, 4.656, 17.892], [9.688, 1.779, 23.267], [4.44, 9.612, 22.166], [0.942, 8.173, 23.69], [6.189, 1.777, 23.268], [0.979, 8.472, 18.43], [9.688, 7.028, 23.266], [4.428, 10.222, 19.914], [2.69, 8.496, 21.874], [7.938, 9.615, 22.169], [2.69, 7.025, 23.263], [4.389, 4.7, 20.06], [0.936, 5.733, 23.633], [0.939, 4.362, 22.164], [9.664, 5.798, 19.545], [7.934, 5.735, 23.64], [2.554, 0.72, 19.503], [2.621, 9.667, 18.089], [7.94, 2.927, 23.693], [2.96, 10.52, 15.112], [6.19, 3.248, 21.878], [4.202, 7.276, 19.689], [7.94, 8.177, 23.694], [4.438, 8.174, 23.692], [7.938, 4.365, 22.167], [3.35, 2.323, 18.645], [9.289, 0.459, 16.148], [6.366, 0.495, 19.535], [8.063, 9.754, 19.973], [2.689, 3.245, 21.872], [4.437, 2.924, 23.692], [8.084, 8.467, 18.079], [7.934, 0.486, 23.642], [9.677, 0.526, 21.682], [8.032, 4.726, 15.464], [8.633, 2.253, 16.702], [0.942, 2.924, 23.691], [2.685, 0.521, 21.681], [2.641, 5.748, 19.615], [4.776, 9.248, 15.956], [7.762, 6.978, 19.44], [7.759, 3.279, 18.382], [7.578, 7.977, 11.101], [0.929, 4.66, 20.021], [0.946, 9.773, 20.063], [0.94, 9.612, 22.165], [9.688, 8.5, 21.878], [6.184, 0.525, 21.682], [0.936, 0.483, 23.635], [4.439, 4.363, 22.165], [2.686, 5.771, 21.68], [0.817, 1.674, 19.163], [5.277, 6.831, 17.537], [6.189, 7.025, 23.266], [6.183, 5.774, 21.68], [5.946, 5.92, 19.436], [8.211, 1.815, 19.707], [2.918, 4.523, 17.708], [4.44, 0.482, 23.637], [5.727, 1.467, 15.092], [6.19, 8.498, 21.878], [6.203, 1.908, 18.25], [9.677, 5.775, 21.681], [9.472, 5.942, 16.198], [9.78, 0.627, 19.662], [9.689, 3.25, 21.878], [2.689, 1.776, 23.265], [4.405, 8.574, 18.132], [4.439, 5.732, 23.636], [2.369, 6.959, 17.58], [7.915, 4.518, 20.069], [9.3, 4.684, 17.941], [7.097, 5.201, 12.262], [6.567, 9.854, 14.716], [1.022, 7.141, 19.842], [7.441, 2.774, 14.914], [3.632, 9.344, 15.174], [6.218, 5.798, 16.025], [6.206, 9.297, 18.379], [3.298, 3.137, 17.59], [9.905, 7.235, 17.895], [0.858, 5.242, 16.149], [9.965, 7.381, 14.88], [1.651, 0.326, 14.794], [7.776, 8.505, 13.947], [7.563, 3.904, 12.004], [7.778, 9.726, 16.472], [3.528, 2.706, 16.319], [0.316, 0.312, 12.061], [9.816, 9.828, 17.997], [8.212, 0.798, 14.511], [7.847, 3.136, 13.086], [6.961, 0.058, 10.905], [7.721, 7.034, 16.613]]}, "run_times": ["melt and quench of 2 cells with the learned potential PET-MAD, 64 runs (166 atoms): 2,030 to 6,661 s each on 4 vCPUs (AMD EPYC, Intel Xeon).", "r²SCAN relaxation, 127 runs (166 atoms): 93 to 760 s each on 16 vCPUs (AMD EPYC, Intel Xeon).", "HSE06 single point, 4 runs (166 atoms): 392 to 608 s each on 16 vCPUs (AMD EPYC)."]}